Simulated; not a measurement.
{"formula": "AgAu9In2", "space_group": "P4/mmm", "property": "vacancy", "of": {"defect": "Ag vacancy", "charge": 0}, "method": {"name": "r²SCAN supercell, relaxed in a fixed cell", "program": "dft", "known_error": "In 25 pure metals the vacancy's energy was 0.3 eV from the measured one on average and up to 1.1 eV off; no alloy or metallic compound was checked, and of magnetic compounds only two oxides, whose O vacancies were 0.3 and 0.9 eV too high."}, "notes": ["It is in a supercell of 60 atoms that repeats every 9.3 Å.", "In the compound the chemical potential of Ag is at most its element's, and wherever it is lower, the vacancy costs less by as much.", "The values leave out spin–orbit coupling."], "values": {"formation_energy_with_its_atom_put_in_its_element_eV": 0.63, "the_same_with_no_atom_moved_eV": 0.78, "element_as": "fcc Ag (space group Fm-3m)", "change_of_net_moment_muB": 0.0}, "structure": {"cell": {"a": 4.171, "c": 12.465}, "sites": [["Ag", "1a", 0, 0, 0], ["Au", "1c", 0.5, 0.5, 0], ["Au", "2e", 0, 0.5, 0.5], ["Au", "2h", 0.5, 0.5, 0.3324], ["Au", "4i", 0, 0.5, 0.1635], ["In", "2g", 0, 0, 0.3292]], "relaxed_in": "r²SCAN", "starting_structure": "a calculated one from the Alexandria database"}, "ground_state": {"method": "r²SCAN", "program": "dft", "energy_above_hull_meV_per_atom": 16, "magnetic_order": "none"}, "notes_on_the_results": {"notes": ["Relaxing moves the nearest atoms: 12 Au by 0.06 Å inwards on average.", "A learned potential (PET-OMat) gave DFT its first guess, and found no other low minimum by pushing the atoms around this vacancy."]}, "run_times": {"this_property": ["The learned potential PET-OMat, relaxations of a supercell with a vacancy (59 atoms, 1 defect position): 45 s on 16 vCPUs (AMD EPYC).", "r²SCAN relaxation in a fixed cell, 2 runs (18 k-points): 1.8 min (60 atoms, 4 steps) and 2.1 min (59 atoms, 3 steps) on 16 vCPUs (Intel Xeon).", "r²SCAN single point, 5 runs: from 40 s (59 atoms, 18 k-points) to 8.8 min (59 atoms, 160 k-points) on 16 vCPUs, summing to 15 min.", "r²SCAN single point (12 atoms, 90 k-points): 52 s on 4 vCPUs (Intel Xeon).", "Together these used 5.4 vCPU-hours.", "Its runs, timed or not, include those on the perfect crystal, but not any shared ones behind its element's energy."]}}